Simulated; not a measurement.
{"material": "amorphous Al₈₆La₈Y₆ oxynitride with 30% N", "nominal_atomic_percent": {"Al": 37.32, "La": 3.47, "N": 16.98, "O": 39.62, "Y": 2.6}, "how_its_cells_were_made": "The learned potential PET-MAD-S 1.6 cooled 6 melts of about 99 atoms (starting temperature 3400 to 3700 K) at 74 to 82 K/ps, with its pressure corrected to DFT's, to 45% of their starting temperature, and then to 300 K in a few ps. VASP, in r²SCAN+rVV10 without spin, then relaxed each glass's atoms and volume at 0 K. Springs kept the hot anions from pairing. So fast a quench leaves more disorder than a real glass has, and the composition may really crystallise or unmix.", "cell": "Number 6 of 6. One cell's values scatter about the glass's.", "atoms_in_the_cell": {"Al": 37, "La": 4, "N": 17, "O": 39, "Y": 2}, "structure": {"method": "A learned potential's quench, last relaxed in r²SCAN+rVV10 by our DFT code.", "cubic_cell_side_angstrom": 10.703, "positions_angstrom": {"Al": [[2.08, 10.49, 9.1], [1.24, 5.01, 9.86], [8.02, 1.36, 3.77], [1.58, 2.89, 7.56], [0.13, 0.35, 6.73], [8.99, 1.91, 6.8], [4.44, 1.42, 10.24], [2.78, 6.27, 4.61], [5.05, 8.19, 6.66], [5.04, 5.17, 6.28], [5.89, 10.63, 3.26], [3.0, 1.24, 2.46], [2.87, 3.3, 5.25], [1.54, 8.71, 6.18], [3.0, 6.59, 7.92], [4.05, 4.18, 9.21], [10.34, 1.79, 9.56], [8.82, 3.41, 1.29], [2.3, 7.61, 0.21], [2.0, 2.66, 0.09], [3.69, 0.39, 6.83], [7.52, 3.98, 5.69], [0.69, 10.38, 3.67], [8.39, 10.45, 8.74], [5.6, 6.87, 9.31], [6.58, 5.34, 0.38], [4.64, 6.76, 2.3], [2.4, 4.39, 2.46], [3.53, 9.24, 4.14], [0.3, 5.72, 2.03], [6.89, 10.62, 6.35], [5.61, 9.94, 9.05], [6.16, 2.2, 7.82], [7.89, 7.85, 10.04], [7.47, 7.92, 2.22], [7.88, 5.66, 3.13], [5.19, 9.1, 0.8]], "La": [[5.35, 3.43, 2.66], [0.17, 2.75, 3.77], [10.45, 9.64, 0.64], [0.02, 5.91, 6.09]], "N": [[6.44, 6.35, 1.96], [2.76, 2.82, 3.49], [3.6, 2.21, 0.93], [7.23, 10.49, 4.55], [10.6, 0.69, 4.94], [2.29, 3.62, 9.15], [1.29, 4.29, 0.96], [10.62, 2.03, 7.68], [1.38, 5.53, 3.61], [2.33, 7.02, 6.29], [1.72, 10.22, 7.27], [7.36, 6.12, 9.59], [8.75, 0.08, 6.95], [9.36, 4.91, 2.31], [6.11, 8.46, 10.06], [1.26, 1.13, 10.07], [4.08, 10.62, 3.15]], "O": [[4.04, 5.14, 7.73], [5.48, 1.05, 6.6], [2.98, 2.05, 6.57], [3.89, 5.22, 2.18], [6.23, 9.17, 2.24], [10.07, 9.48, 2.96], [5.68, 6.73, 6.03], [7.09, 3.75, 0.9], [9.06, 2.04, 2.46], [2.35, 6.43, 9.57], [0.05, 5.34, 8.58], [3.89, 7.49, 3.78], [9.6, 3.22, 10.37], [4.36, 7.66, 8.24], [8.4, 2.49, 5.19], [8.92, 8.83, 9.09], [6.51, 1.52, 2.84], [5.11, 10.66, 0.1], [3.91, 0.16, 8.68], [8.22, 7.33, 3.73], [0.86, 7.15, 1.09], [10.53, 8.23, 6.11], [6.23, 9.28, 7.34], [3.84, 4.81, 5.05], [1.8, 9.23, 4.45], [3.89, 7.87, 1.06], [6.75, 0.57, 8.8], [4.95, 5.38, 10.21], [1.32, 0.66, 2.39], [9.24, 0.53, 10.03], [5.06, 2.7, 9.13], [4.06, 9.49, 5.87], [7.85, 2.73, 7.84], [1.92, 9.13, 10.18], [5.99, 3.73, 6.56], [8.58, 8.12, 0.93], [1.36, 3.86, 6.05], [8.69, 4.95, 6.5], [6.97, 4.55, 4.14]], "Y": [[9.04, 9.13, 4.83], [8.75, 4.58, 8.74]]}}, "density": {"method": "The volume that VASP's r²SCAN+rVV10 gave after the learned potential's quench.", "known_error": "It was 4% from the measured density (root mean square) in 45 oxide glasses and dense films.", "g_per_cm3": 3.51}, "thermal_conductivity": {"method": "Calculated by the harmonic theory of Allen and Feldman, in r²SCAN+rVV10 without spin, by our plane-wave PAW DFT code. That relaxed the cell's atoms again at its volume, to 0.003 eV/Å, and found its force constants by perturbation theory, at 500 eV and Γ. They were interpolated to 4×4×4 wavevectors, with the long-ranged forces of the Born charges. A mode's diffusivity sums its couplings to the others by the heat flux, and we gave that sum's delta function a Gaussian's standard deviation of 1.5 meV, which is four spacings of the lower half of the modes. The modes have Bose–Einstein statistics, and the structure is frozen at every temperature. Anharmonicity, the long free paths of sound waves, any electrons' heat and a film's interfaces are left out.", "known_error": "It usually reads low, and it failed its check on films. For about 55 bulk oxide glasses at room temperature, it gave a median 0.8 of the measured value, and 0.65 to 1.1 for eight in ten. About a quarter of those were measured as diffusivities, which we multiplied by our own heat capacities. For 19 oxide and nitride films the median was 0.8 too, but that range was 0.5 to 1.6, and it predicted the changes between one laboratory's films no better than assuming none. In–Zn and In–Ga–Zn oxides read 0.45 to 0.75, and no oxide of Hf or Zr could be checked. Other temperatures are nearly unchecked, and the cold values can be much lower still, as Si₃N₄'s was at 100 K.", "at_300_k_w_per_m_k": 1.09, "along_x_y_and_z_at_300_k_w_per_m_k": [1.01, 1.16, 1.11], "by_temperature_w_per_m_k": {"100 K": 0.429, "150 K": 0.67, "200 K": 0.854, "250 K": 0.991, "300 K": 1.09, "400 K": 1.22, "500 K": 1.3, "600 K": 1.35}}, "dielectric_response": {"method": "Perturbation theory in r²SCAN+rVV10 by our DFT code, on a shifted 2×2×2 mesh, with the ions' part from the harmonic modes at Γ. One soft mode can dominate that part in a cell.", "known_error": "These weren't themselves checked against measurements. In 356 oxide cells both constants were a median 2% above those of a method in VASP, whose static constant erred by about 25% against measured oxides. That one was 1.6 to 1.8 times too high for five of nine films with much La or Zr, and only 0.4 to 0.6 of the four highest measured constants, those of Nb₂O₅, SrTa₂O₆, LaLuO₃ and a bismuth borate.", "electronic_dielectric_constant": 3.44, "static_dielectric_constant": 10.6, "mean_born_charges_e": {"Al": 2.62, "La": 3.94, "N": -2.36, "O": -2.04, "Y": 3.51}}, "run_times": ["r²SCAN+rVV10 relaxation, perturbation theory with a field and Allen–Feldman sums in our DFT code (99 atoms): 375 s on 16 vCPUs (AMD EPYC)."]}